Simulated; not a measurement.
{"formula": "FeAs", "space_group": "Pnma", "property": "phonon-limited electrical resistivity", "method": {"name": "An attempt at harmonic phonons and their coupling to each spin's electrons by linear response in PBEsol, without spin–orbit coupling, and then at the Boltzmann equation with the spins held as they came out, whose result our own script scales to the converged plasma energies", "program": "dft"}, "notes": ["Magnons and disorder of the spins are left out. They add to the resistivity and mix the two spins' currents, the more so the nearer the ordering temperature is, which isn't calculated here.", "These numbers are for spins that are held in order, which can itself make directions differ. If the real crystal orders only below 300 K, or not at all, then at 300 K its current isn't polarised, and any disordered moments may scatter more than the phonons do.", "It's in PBEsol since we don't run r²SCAN's linear response on magnets.", "The remaining notes are on the crystal's structure and ground state.", "r²SCAN can give a metal moments that are too large, or that the real one lacks, and can choose the wrong order."], "caution": "Some of these results are doubtful; see the notes after them.", "structure": {"cell": {"a": 5.531, "b": 3.336, "c": 6.076}, "sites": [["Fe", "4c", 0.0042, 0.25, 0.2044], ["As", "4c", 0.2065, 0.25, 0.5744]], "relaxed_in": "r²SCAN", "starting_structure": "a measured one from the Crystallography Open Database"}, "values": {"resistivity_300K_microohm_cm": null}, "measured": ["The measured Néel temperature is 69.6 K, by neutron diffraction, on a single crystal (Rodriguez et al., arXiv:1012.5311, 2010).", "The measured resistivity is about 300 μΩ cm, along b, at 300 K, by electrical transport measurements, on a single crystal (Campbell et al., arXiv:1703.03833, 2017). In this crystal's measurements the axes have been renamed where needed, so that they should be the calculated cell's. The papers may name them otherwise.", "A measured resistivity includes scattering by defects, and in a magnet by spins."], "ground_state": {"method": "r²SCAN", "program": "dft", "energy_above_hull_meV_per_atom": 0, "magnetic_order": "antiferromagnetic"}, "notes_on_the_results": {"notes": ["No value is given. PBEsol loses or turns 57% of its moments, so the response would be of another state than the ground state's. Either state may be the real one.", "It is a semimetal or a poor metal, with a plasma energy of 1.43 eV and 0.25 states per eV per atom in PBEsol for both spins together, whose few or slow carriers depend too much on the functional and the mesh. The run's numbers follow all the same. They may be far off.", "The DFT code relaxed the crystal again in PBEsol, starting from the ground state's magnetic order, where its volume is 8.2% smaller. The moments within its atoms' spheres are 57% below the ground state's. Linear response gave its harmonic phonons and their coupling to each spin's electrons, on a mesh that stands for a supercell 11 Å wide.", "With the spins held as they came out, the Boltzmann equation gives a perfect crystal 104 μΩ cm from phonons at 300 K, as the inverse of its mean conductivity. It is 154 along a, 118 along b and 71.4 along c. The mean free path, weighted by the current, is 6.16 nm.", "Carriers, in PBEsol: those of each spin have a plasma energy of 1.01 eV and 0.12 states per eV per atom, with λ = 0.17 and λ_tr = 0.20. λ_tr counts each collision by how much it turns the current.", "The two spins conduct alike along every direction, so the current isn't polarised.", "By Drude's formula, the resistivity is scaled from the plasma energies on the Fermi surface's mesh to the converged ones. On half as many points along each axis of that mesh, it differs by up to 3%. For any spin that carries much of the current, the full mesh's density of states is within 3% of the converged one. The phonons' own mesh wasn't refined. At q = (0, 0, 0.5), q = (0, 0.5, 0), q = (0.5, 0, 0), q = (0.5, 0, 0.5), q = (0.5, 0.5, 0) and q = (0.5, 0.5, 0.5) in the reciprocal axes of the cell that is given, where a distortion would double the primitive cell, the phonons are merely interpolated, so an instability there could be missed."], "on_the_method": {"known_error": "It leaves out magnons and disorder of the spins, and in our tests it gave 0.24 to 0.79 times the measured resistivities of seven magnets that are ordered at 300 K, and Fe's current a polarisation of 21%, against 77% measured in a film (arXiv:2412.20531). Those runs had passed the checks that this one failed."}}, "run_times": {"this_property": ["PBEsol single point, 2 runs (8 atoms, spin-polarised): 11 s (90 k-points) and 45 s (840 k-points) on 4 vCPUs (AMD EPYC).", "PBEsol relaxation (8 atoms, 320 k-points, spin-polarised, 7 steps): 17 s on 16 vCPUs (AMD EPYC).", "PBEsol DFPT electron–phonon coupling with its ground state and Boltzmann resistivity (8 atoms, 486 k-points, 18-point q-mesh, 9,216-point fine k- and q-mesh, spin-polarised): 81 min on 60 vCPUs (Intel Xeon).", "Together these used 81 vCPU-hours."]}}